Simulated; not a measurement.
{"formula": "Ti2TaZn", "space_group": "P4/mmm", "property": "magnetic moments under pressure", "method": {"name": "r²SCAN, from cells of slightly less and more volume with the shape and atoms relaxed, at 0 K", "program": "dft", "known_error": "In our tests of r²SCAN on three strongly magnetic metals, the net moment's fall with pressure was within 12% of the measured one in two of them, but three times too small in YFe₂, and in 29 crystals whose d ln m/d ln V was 1 or more, another meta-GGA found no magnetic order in half, and typically differed by a factor of two in the rest."}, "notes": ["The values leave out spin–orbit coupling.", "The remaining notes are on the crystal's structure and ground state.", "r²SCAN can give a metal moments that are too large, or that the real one lacks, and can choose the wrong order."], "structure": {"cell": {"a": 3.29, "c": 6.203}, "sites": [["Ti", "2g", 0, 0, 0.2535], ["Ta", "1c", 0.5, 0.5, 0], ["Zn", "1d", 0.5, 0.5, 0.5]], "relaxed_in": "r²SCAN", "starting_structure": "a calculated one from the Alexandria database"}, "values": {"log_moment_slope_with_log_volume": 1.94, "hydrostatic_bulk_modulus_GPa": 120}, "ground_state": {"method": "r²SCAN", "program": "dft", "energy_above_hull_meV_per_atom": 41, "magnetic_order": "antiferromagnetic"}, "notes_on_the_results": {"notes": ["With 2% less and more volume (steps of 0.02 in ln V), and the shape and atoms relaxed, in the same magnetic order, the pressure changes by +2.48 and −2.32 GPa, which is a bulk modulus of 120 GPa. Each 1% of volume changes a by 0.35% and c by 0.30%.", "The integral of the spin density's size, which is 0.82 μB per atom, changes by −4.12% when squeezed and by +3.63% when stretched, so d ln m/d ln V is 1.94."]}, "run_times": {"this_property": ["r²SCAN relaxation in a fixed cell, 7 runs (8 atoms, 800 k-points, spin-polarised): from 17 s to 30 s (both of those: 3 steps) on 16 vCPUs (Intel Xeon), summing to 2.7 min."]}}